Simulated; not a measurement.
{"formula": "Rb3Nd2PmS6", "space_group": "C2/m", "property": "orbital make-up of the electronic states", "method": {"name": "r²SCAN+rVV10, with Löwdin's projections of the states", "program": "our DFT code", "known_error": "In our tests on 61 crystals, our DFT code and VASP agreed within 0.05 eV on a centre and 1 point on a share nine times in ten, but another choice of orbitals often changes a share by 10 to 60% of itself, and typically moves a centre by 0.1 eV, or by 0.3 for an early metal's d and 0.7 for a metal's p."}, "notes": ["Our DFT code projects the states on free atoms' orbitals, made orthogonal by Löwdin's method, and our own script averages over energy, so counts and shares are approximate.", "A shell's centre is the mean energy of the middle 80% of its filled states, over all its element's atoms, and its marks are the means around their 10% and 90% points. Its count includes its share of the bonds, so a formally empty shell has one too.", "Energies are from the valence-band top, and states are counted down to −17 eV. A shell may have gaps between its marks, so its centre is a mean and needn't be a level. Weight in a distant band can pull a mark far out, and the centre too.", "The shares of the highest filled and the lowest empty state are means over any states that are degenerate with them. Those within 0.3 eV can differ, since a flatter band nearby can outweigh that state.", "The rest of the states lies in shells that aren't named, such as most elements' outer s, or in no orbital, as between the atoms. Most metals' empty p shells aren't projected on, so their neighbours' counts and shares take in part of that weight.", "The d shells of Nd and Pm are wide enough to take in part of the neighbours' states, so their weight in the filled states can be too high.", "These states are calculated without spin–orbit coupling, which would split Rb 4p.", "The remaining notes are on the crystal's structure and ground state.", "Nd and Pm are calculated as trivalent, with their 4f electrons held in the core, so those moments and levels are left out. Their PAW files are pslibrary's, regenerated with an added f projector that was set by agreement with VASP.", "The gap in r²SCAN+rVV10 is usually too narrow, but the 4f levels that are left out, above all Pr's and Tb's, can really lie inside a wide gap, and make the real one narrower still."], "values": {"filled_shells": {"Rb 4p": {"electrons_per_atom": 6.0, "centre_eV": -9.94, "lower_mark_eV": -10.5, "upper_mark_eV": -9.7}, "Nd 5d": {"electrons_per_atom": 1.8, "centre_eV": null, "lower_mark_eV": null, "upper_mark_eV": -1.0}, "Pm 5d": {"electrons_per_atom": 1.8, "centre_eV": null, "lower_mark_eV": null, "upper_mark_eV": -1.0}, "S 3p": {"electrons_per_atom": 4.9, "centre_eV": -1.22, "lower_mark_eV": -2.1, "upper_mark_eV": -0.4}}, "shares_within_0.3_eV_of_the_valence_band_top_percent": {"S 3p": 95, "Nd 5d": 1, "Pm 5d": 1, "the rest": 3}, "shares_within_0.3_eV_of_the_conduction_band_bottom_percent": {"Nd 5d": 50, "Pm 5d": 23, "S 3p": 9, "the rest": 18}, "shares_of_the_highest_filled_state_percent": {"S 3p": 98, "the rest": 2}, "shares_of_the_lowest_empty_state_percent": {"Nd 5d": 50, "Pm 5d": 24, "S 3p": 7, "the rest": 19}}, "structure": {"cell": {"a": 7.244, "b": 12.547, "c": 8.003, "beta": 107.57}, "sites": [["Rb", "2a", 0, 0, 0], ["Rb", "4g", 0, 0.3328, 0], ["Nd", "4h", 0, 0.1665, 0.5], ["Pm", "2d", 0, 0.5, 0.5], ["S", "4i", 0.2352, 0, 0.7], ["S", "8j", 0.2322, 0.3343, 0.6996]], "relaxed_in": "r²SCAN+rVV10", "starting_structure": "a calculated one from the Alexandria database"}, "ground_state": {"method": "r²SCAN+rVV10", "program": "our DFT code", "energy_above_hull_meV_per_atom": 0, "magnetic_order_without_4f_moments": "none"}, "notes_on_the_results": {"notes": ["Part of Nd 5d lies far down, among the s bands, which pull its lower mark down to −10.5 eV, and can pull its centre too, which comes out at −2.45 eV, so neither is given as a value.", "Part of Pm 5d lies far down, among the s bands, which pull its lower mark down to −10.6 eV, and can pull its centre too, which comes out at −2.46 eV, so neither is given as a value.", "The highest energy at which Rb 4p holds most of the states is −9.46 eV, and the next band begins 6.75 eV above that."]}, "run_times": {"this_property": ["Our DFT code, r²SCAN+rVV10 single point with density of states (12 atoms, 4×4×4 k-mesh, 648-point k-mesh for the density of states): 40 s on 16 vCPUs (Intel Xeon)."]}}